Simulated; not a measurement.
{"formula": "HfGe", "space_group": "P6_3/mmc", "property": "optical response and colour of a metal", "method": {"name": "r²SCAN", "program": "dft", "known_error": "In our tests on 21 metals, its reflectance near 633 nm missed the measured one by 4 percentage points in the median, but by 19 to 28 in copper, TiN and AuAl₂, and in an earlier test by 38 in VN."}, "notes": ["The spectrum is that of independent particles, without local fields or spin–orbit coupling. The free electrons' damping isn't calculated, but taken as 0.1 eV. The transitions between bands are smeared by 0.1 eV, and their lifetimes, which would smooth peaks and dips, are left out.", "A reflectance is a flat surface's at normal incidence, and the colour is that of its mirror reflection in daylight. They and ε are means over polarisations. The film is free-standing and has that mean ε, and the sunlight is AM1.5G. The sphere is far smaller than the wavelength, and a value for a range is a mean over photon energy.", "The lowest plasmon is taken as the first energy at which ε₁ rises through zero with an ε₂ under 2, or under 5 if that zero is sharp. The strongest peak of energy loss can lie far higher. Over 8 eV ε₁ often grazes zero, so the plasmon can be many eV wide, and another zero could have counted. Its energy hasn't been tested against measurement."], "caution": "The crystal's structure or ground state is in some doubt; see the notes after the results.", "values": {"unscreened_plasma_energy_of_free_electrons_eV": 2.81, "least_unscreened_plasma_energy_over_polarisations_eV": 2.56, "polarisation_of_plasmon_and_onset": "along c", "lowest_plasmon_eV": 17.12, "interband_onset_eV": null, "reflectance_percent": {"450 nm": 44, "550 nm": 47, "633 nm": 48, "650 nm": 48}, "permittivity_at_633_nm": {"ε1": 4.0, "ε2": 18}, "interband_ε2": {"0.5 eV": 44, "0.75 eV": 41, "1 eV": 33, "1.25 eV": 27, "1.5 eV": 22, "2 eV": 17, "3 eV": 13, "5 eV": 14}, "colour_CIELAB": {"L*": 74, "a*": 0, "b*": 2, "C*": 2}, "sunlight_absorbed_by_an_opaque_piece_percent": 49, "daylight_through_a_10_nm_film_percent": 27, "width_of_hyperbolic_range_eV": 0.0, "absorption_of_a_small_sphere_in_water_um2_per_um3": {"400 to 700 nm": 13, "700 to 1350 nm": 5.6}, "mean_interband_ε2_from_800_to_2500_nm": 33}, "structure": {"cell": {"a": 4.014, "c": 5.635}, "sites": [["Hf", "2c", "1/3", "2/3", 0.25], ["Ge", "2a", 0, 0, 0]], "relaxed_in": "r²SCAN", "starting_structure": "a calculated one from the Open Quantum Materials Database"}, "ground_state": {"method": "r²SCAN", "program": "dft", "energy_above_hull_meV_per_atom": 38, "magnetic_order": "none"}, "notes_on_the_results": {"notes": ["The free electrons' plasma energy is 2.81 eV (2.6 across c and 3.3 along c). The plasmon is given for light polarised along c, where the crystal conducts best. That polarisation's ε₁ first rises through zero at 0.41 eV, but with an ε₂ of 68 that is too damped to count as a plasmon. The lowest zero that is sharp, or has little loss, is the plasmon at 17.12 eV.", "Up to 8 eV, the mean ε₂ of the transitions between bands has local peaks of 15 at 4.8 eV and 9.6 at 6.9 eV. For light polarised along c, the ε₂ of the transitions between bands is already over 1 at 0.3 eV, the lowest energy that is looked at, so no onset is given. A clear window, in which it stays under 1 just above the plasmon, is looked for only where the plasmon lies under 5 eV.", "At 633 nm, by axis, ε is 6.2 + 14i across c and −0.40 + 24i along c. Depending on the polarisation, it reflects 43% across c and 57% along c, a contrast of 14 points.", "The absorption of a small sphere of it in water has no strong, clear peak between 0.5 and 5 eV, but rises to 36 μm² per μm³ by 5 eV. The sphere's plasmon needs ε₁ near −3.5 and a small ε₂.", "From 1.82 eV to 3.40 eV, ε₁ is negative for one polarisation and positive for another, and that is the widest of several such stretches. But to count as hyperbolic it has to be larger in size than ε₂ in both, and no such range is 0.05 eV wide. Within that stretch it comes nearest at 3.16 eV, where ε is 6.4 + 12i across c and −1.8 + 13i along c.", "The remaining notes are on the crystal's structure and ground state.", "Another structure of this formula, one built by analogy with a form of ZrGe, in space group Pnma, lies 35 meV per atom below the crystal.", "Spin–orbit coupling takes the ground state's density of states at the Fermi level from 0.12 to 0.09 per eV per atom."]}, "run_times": {"this_property": ["r²SCAN single point with independent-particle optics (4 atoms, 968 k-points, 75 bands, k·p interpolation between the k-points): 41 s on 4 vCPUs (AMD EPYC)."]}}